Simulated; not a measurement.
{"formula": "Pd3ScS4", "space_group": "Pm-3n", "property": "relaxed structure and formation energy", "method": {"name": "r²SCAN", "program": "dft", "known_error": "On compounds other than oxides and halides in our tests, it missed measured formation enthalpies by 0.06 eV per atom and volumes by 1.6% on average. Its competing phases and elements may have used any of our builds. Put on one zero, their energies agreed within 0.13 meV per atom in nine of ten, but about one magnetic run in fifty ended in another state."}, "notes": ["A learned potential took the relaxation's first steps, and DFT finished it. No distortion of lower symmetry was looked for, except any that an order of spins or orbitals brings, so the crystal may be unstable against one.", "The hull is built from a list of measured and predicted phases of these elements, in the same method. Most of those were relaxed by a learned potential and then loosely by DFT, which in a few left the potential's cell as it was.", "In our tests the cohesive energies of 22 transition metals missed by 0.4 eV per atom on average, and a compound carries its elements' errors in proportion.", "The states at the Fermi level are averaged over about 0.1 eV.", "The formation energy is relative to fcc Pd (ferromagnetic in r²SCAN, unlike the real metal; the moments lower that metal by about 10 meV per Pd atom), hcp Sc (ferromagnetic in r²SCAN, unlike the real metal; the moments lower that metal by about 40 meV per Sc atom) and orthorhombic S₈.", "Our list of phases has no other structure of this formula, so none was compared."], "values": {"formation_energy_eV_per_atom": -0.87, "energy_above_hull_meV_per_atom": 113, "cohesive_energy_eV_per_atom": 4.39, "band_gap_eV": 0.0, "states_at_fermi_level_per_eV_per_atom": 0.49, "unenhanced_sommerfeld_coefficient_mJ_per_K2_per_mol_of_atoms": 1.14, "density_g_per_cm3": 5.71, "volume_Å3_per_atom": 17.92, "magnetic_order": "none", "dimensions_of_bonding": 3, "is_polar": false, "nearest_neighbours_Å": {"Pd–S": 2.33, "Sc–S": 2.86}, "neighbours": {"Pd": "4 S at 2.33 Å [PdS₄ square]", "Sc": "8 S at 2.86 Å [ScS₈ cube]", "S": "3 Pd at 2.33 Å and 2 Sc at 2.86 Å"}, "shortest_distances_of_other_pairs_Å": {"Pd–Pd": 3.3, "Pd–Sc": 3.69}, "lowest_mixture_of_other_formulas": [{"formula": "PdS", "space_group": "P4_2/m", "share_of_atoms": 0.528, "formation_energy_eV_per_atom": -0.467, "structure_is_from": "the Materials Project"}, {"formula": "Sc2S3", "space_group": "Fddd", "share_of_atoms": 0.312, "formation_energy_eV_per_atom": -2.197, "structure_is_from": "the Materials Project"}, {"formula": "Pd16S7", "space_group": "I-43m", "share_of_atoms": 0.16, "formation_energy_eV_per_atom": -0.315, "structure_is_from": "the Materials Project"}], "energy_above_that_mixture_meV_per_atom": 113}, "structure": {"cell": {"a": 6.594}, "sites": [["Pd", "6c", 0.25, 0, 0.5], ["Sc", "2a", 0, 0, 0], ["S", "8e", 0.25, 0.25, 0.25]], "relaxed_in": "r²SCAN", "before_relaxation": {"source": "a guess, made by putting other elements into another crystal's structure, and relaxing or resizing it with learned potentials", "space_group": "Pm-3n", "cell": {"a": 6.588}, "sites": [["Pd", "6c", 0.25, 0, 0.5], ["Sc", "2a", 0, 0, 0], ["S", "8e", 0.25, 0.25, 0.25]]}}, "notes_on_the_results": {"notes": ["Through its 4 S, Pd shares edges with 4 Sc, and corners with 8 Pd (Pd–S–Pd 120°). Through its 8 S, Sc shares edges with 12 Pd, and corners with 8 Sc.", "The relaxed crystal is itself among the listed phases, one built by analogy with a form of YPd₃S₄.", "No lower state came from starting with parallel spins. The first, coarse run had moments, which died in the relaxation."]}, "run_times": {"relaxation_and_ground_state": ["The learned potential PET-MAD, first guess at the structure, which DFT may not use (16 atoms): 8 s on 4 vCPUs (Intel Xeon).", "r²SCAN single point, 5 runs (16 atoms): from 7 s (108 k-points, light settings) to 14 s (500 k-points) on 4 vCPUs (AMD EPYC), summing to 57 s.", "r²SCAN relaxation, 2 runs (16 atoms, 128 k-points, spin-polarised, 4 steps): 9 s each on 16 vCPUs.", "r²SCAN single point with band energies, 2 runs (16 atoms, 256 k-points, bands at 48 k-points): 10 to 12 s each on 16 vCPUs (AMD EPYC).", "Together these used 15 vCPU-minutes."]}}